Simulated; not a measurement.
{"formula": "TbMnO3", "space_group": "Pnma", "property": "lattice thermal conductivity", "of": {"temperature_K": 300}, "method": {"name": "the phonons' Boltzmann equation with three-phonon, four-phonon and isotope scattering but none by spins, and wave-like tunnelling between branches, on forces from r²SCAN+U", "program": "Our DFT code, phono3py 4.13 and FourPhonon 1.3, with our own scripts for the force constants", "known_error": "In our test of r²SCAN near 300 K on 44 crystals that are bonded in three dimensions, it lay typically 13% above single crystals' measured values and 50% above polycrystals', and one in ten was off by a factor of 2. None of those was a metal or a magnet, or held hydrogen."}, "notes": ["The conductivity is a mean over directions, for the perfect lattice as it is at 0 K, whether or not that survives to this temperature.", "The force constants were fitted to the forces in 70 randomly displaced supercells, with Born charges found by perturbation theory in our DFT code with PBEsol+U, on the crystal as relaxed in that, with a U of 3.9 eV on Mn.", "The forces are those of the ferromagnetic state that was calculated, at 0 K. Heat that the spins carry is left out, and so is their scattering of phonons. That scattering would lower the lattice's part, above all where the spins are disordered. In our test at 300 K, MnF₂, MnO and MnTe, and NiO and Fe₂O₃ with a U, came out at 0.7 to 1.4 times their measured conductivities, but Cr₂O₃ at 3.4 times.", "The strongest bonds set the cubic forces' share, which says little of a loosely held atom.", "The carriers' medians are weighted by the heat that each mode carries, and that of the free path needn't be the product of the other two. These medians follow whichever modes still carry the heat, so more scattering can raise them.", "Branches are counted from the lowest at each wavevector.", "The phonons' mesh has 315 wavevectors, and a listed mode's share of the heat is that of all its equivalent wavevectors together. The modes nearest Γ also stand for the longer waves that the mesh misses, so their shares, and those of the lowest frequencies, depend on the mesh.", "Tunnelling between branches is in the conductivity, and is left out of the shares of the heat and of the medians.", "The 4f levels of Tb, which scatter phonons and hold heat in a real crystal, are left out.", "The heat capacity and the diffusivity too are the vibrations' alone.", "Wavevectors q are in the reciprocal axes of the conventional cell.", "Our tests of these vibrations against measurement had no crystal with a partly filled 4f shell in the core.", "The remaining notes are on the crystal's structure and ground state.", "Tb is calculated as trivalent, with its 4f electrons held in the core, so their moment and levels are left out. Its PAW file is pslibrary's, regenerated with an added f projector that was set by agreement with VASP.", "Tb's filled 4f level can really lie above the anions' bands, and narrow the gap greatly.", "In our tests on oxides, the gap in r²SCAN with a U missed measured ones by 0.5 eV on average, and was about as often too wide as too narrow.", "r²SCAN+U can choose the wrong magnetic order, or give one to a crystal that really has none."], "values": {"conductivity_W_per_m_K": 6.0, "conductivity_by_axis_W_per_m_K": {"a": 5.2, "b": 6.9, "c": 5.8}, "isotopically_pure_conductivity_W_per_m_K": 6.0, "conductivity_in_100_nm_grains_W_per_m_K": 4.1, "conductivity_by_axis_within_one_100_nm_grain_W_per_m_K": {"a": 3.5, "b": 5.1, "c": 3.8}, "frequency_below_which_heat_is_carried_in_100_nm_grains_cm-1": {"50%": 82, "90%": 398}, "percent_of_heat_by_the_lowest_three_branches_in_100_nm_grains": 56, "lattice_thermal_diffusivity_mm2_per_s": 2.1, "isochoric_heat_capacity_MJ_per_m3_K": 2.87, "heat_carriers": {"median_free_path_nm": 38, "median_speed_km_per_s": 2.9, "median_lifetime_ps": 12, "percent_of_heat_capacity_that_carries_half_the_heat": 0.72}, "frequency_below_which_heat_is_carried_cm-1": {"50%": 67, "90%": 325}, "percent_of_heat_by_frequency_cm-1": {"0 to 50": 33, "50 to 100": 40, "100 to 150": 9, "150 to 200": 2, "200 to 250": 3, "250 to 300": 2, "300 to 350": 1, "350 to 400": 3, "400 to 450": 2, "over 450": 5}, "percent_of_heat_by_branch": {"1": 20, "2": 24, "3": 25, "4": 3, "5": 2, "6": 1, "7 to 60": 25}, "modes_that_carry_the_most_heat": [{"branch": 3, "at": "q = (0, 0, 1/9)", "equivalent_wavevectors": 2, "frequency_cm-1": 41, "speed_km_per_s": 5.7, "lifetime_ps": 56, "percent_of_heat": 5.7}, {"branch": 1, "at": "q = (1/7, 0, 1/9)", "equivalent_wavevectors": 4, "frequency_cm-1": 32, "speed_km_per_s": 2.9, "lifetime_ps": 60, "percent_of_heat": 3.1}, {"branch": 3, "at": "q = (1/7, 1/5, 0)", "equivalent_wavevectors": 4, "frequency_cm-1": 74, "speed_km_per_s": 5.3, "lifetime_ps": 15, "percent_of_heat": 2.9}, {"branch": 3, "at": "q = (0, 1/5, 0)", "equivalent_wavevectors": 2, "frequency_cm-1": 55, "speed_km_per_s": 5.7, "lifetime_ps": 20, "percent_of_heat": 2.9}, {"branch": 3, "at": "q = (0, 1/5, 1/9)", "equivalent_wavevectors": 4, "frequency_cm-1": 69, "speed_km_per_s": 5.4, "lifetime_ps": 14, "percent_of_heat": 2.8}, {"branch": 3, "at": "q = (1/7, 0, 0)", "equivalent_wavevectors": 2, "frequency_cm-1": 44, "speed_km_per_s": 5.2, "lifetime_ps": 25, "percent_of_heat": 2.6}, {"branch": 2, "at": "q = (1/7, 1/5, 1/9)", "equivalent_wavevectors": 8, "frequency_cm-1": 45, "speed_km_per_s": 3.0, "lifetime_ps": 25, "percent_of_heat": 2.6}, {"branch": 3, "at": "q = (1/7, 1/5, 1/9)", "equivalent_wavevectors": 8, "frequency_cm-1": 82, "speed_km_per_s": 4.8, "lifetime_ps": 9.3, "percent_of_heat": 2.6}], "heat_capacity_weighted_anharmonic_linewidth_percent_of_frequency": 1.9, "cubic_forces_at_classical_thermal_displacements_percent_of_harmonic": 15, "four_phonon_percent_of_heat_carrying_phonons_scattering": 6, "tunnelling_percent_of_conductivity": 7}, "structure": {"cell": {"a": 5.844, "b": 7.405, "c": 5.286}, "sites": [["Tb", "4c", 0.0831, 0.25, 0.4817], ["Mn", "4a", 0, 0, 0], ["O", "4c", 0.4632, 0.25, 0.6119], ["O", "8d", 0.1743, 0.5534, 0.7029]], "relaxed_in": "r²SCAN+U (U = 1.7 eV on Mn)", "starting_structure": "a measured one from the Crystallography Open Database"}, "ground_state": {"method": "r²SCAN+U", "program": "our DFT code", "energy_above_hull_meV_per_atom": 0, "magnetic_order_without_4f_moments": "ferromagnetic"}, "notes_on_the_results": {"notes": ["The conductivity would be 6% higher without four-phonon scattering, and unchanged in the relaxation-time approximation.", "Our own correction for the longest sound waves, which phono3py's mesh samples poorly, gives 15% of the conductivity.", "The grains' walls are taken to scatter every phonon. The conductivity in grains includes 0.42 W/(m K) of tunnelling, which was calculated again with the walls' scattering added to the modes' widths. The values by axis within one grain include tunnelling.", "Tunnelling isn't calculated again for the mean values without four-phonon scattering and with one isotope of each element, but is held at 0.41 W/(m K).", "By the fitted force constants, the lowest optical mode at Γ is 84 cm⁻¹, moving the atoms mostly along b, with 84% of its kinetic energy on Tb and 12% on Mn; and the lowest mode of the waves that double the cell, at q = (0, 1/2, 0), is 73 cm⁻¹, moving the atoms mostly along c, with 72% of its kinetic energy on Tb, 15% on Mn and 13% on O. A mode can be low because its atoms are heavy, so these shares needn't show which atom is held most loosely.", "A separate calculation of its harmonic spectrum, by frozen waves, found no imaginary mode at its own wavevectors.", "The remaining notes are on the crystal's structure and ground state.", "The gap depends on the magnetic order: on the k-points of the final runs in r²SCAN+U, an order with opposed spins at +4.1 meV per Mn has a gap about 0.9 eV wider than the given order's."]}, "run_times": {"this_property": ["Drawing of randomly displaced supercells: 2 s on 4 vCPUs (Intel Xeon).", "Our DFT code, r²SCAN+U single point, 74 runs (spin-polarised): from 23 s (60 atoms, 9 k-points) to 2.3 min (100 atoms, 18 k-points) on 16 vCPUs, summing to 68 min.", "Our DFT code, PBEsol+U single point, 5 runs (20 atoms, spin-polarised): from 12 s (24 k-points, light settings) to 57 s (160 k-points) on 4 vCPUs (AMD EPYC), summing to 2.3 min.", "Our DFT code, PBEsol+U single point (20 atoms, 192 k-points, spin-polarised): 20 s on 16 vCPUs (AMD EPYC).", "Our DFT code, PBEsol+U search for the lowest filling of the orbitals, 2 runs (20 atoms, 18 k-points, spin-polarised, light settings): 11 to 15 s each on 4 vCPUs (AMD EPYC).", "Our DFT code, PBEsol+U relaxation (20 atoms, 90 k-points, spin-polarised, 6 steps): 66 s on 16 vCPUs (AMD EPYC).", "Our DFT code, PBEsol+U single point with band energies, 3 runs (20 atoms, 160 k-points, spin-polarised): from 19 s (bands at 7 k-points) to 38 s (bands at 127 k-points) on 16 vCPUs (AMD EPYC), summing to 77 s.", "Our DFT code, PBEsol+U DFPT permittivity and Born charges with their ground state (20 atoms, 160 k-points, 640-point k-mesh for the field's response in a reduced basis, spin-polarised): 9.8 min on 16 vCPUs (AMD EPYC).", "phono3py and FourPhonon, phonon Boltzmann transport with three-phonon scattering and randomly sampled four-phonon processes, after a fit of force constants to given forces (20 atoms, 315 three-phonon q-points): 4.6 min on 16 vCPUs (AMD EPYC).", "Together these used 23 vCPU-hours."]}}